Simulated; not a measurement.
{"formula": "Y3GaC", "space_group": "Pm-3m", "property": "phonon-limited electrical resistivity", "method": {"name": "An attempt at harmonic phonons and their coupling to the electrons by linear response in r²SCAN, without spin–orbit coupling", "program": "dft", "known_error": "In our tests, several metals that have been made had an imaginary phonon in PBEsol, and of the 48 that didn't, three had one in r²SCAN."}, "notes": ["The remaining notes are on the crystal's structure and ground state.", "A real form can lie above another if it is made at high pressure or temperature. DFT can also misrank two forms, as r²SCAN puts rutile above anatase, and hcp Co above bcc."], "caution": "The crystal's structure or ground state is in some doubt; see the notes after the results.", "structure": {"cell": {"a": 4.855}, "sites": [["Y", "3c", 0, 0.5, 0.5], ["Ga", "1a", 0, 0, 0], ["C", "1b", 0.5, 0.5, 0.5]], "relaxed_in": "r²SCAN", "starting_structure": "a calculated one from the Materials Project"}, "values": {"resistivity_300K_microohm_cm": null}, "ground_state": {"method": "r²SCAN", "program": "dft", "energy_above_hull_meV_per_atom": 8, "magnetic_order": "none"}, "notes_on_the_results": {"notes": ["No value is given. In r²SCAN it has an imaginary harmonic phonon, of 5.3i meV at q = (0.5, 0.5, 0.5) in the reciprocal axes of the cell that is given. The crystal may distort, or be held by its atoms' own motion, or the functional may be wrong. Over the three modes of that frequency, Y has 100% of the atoms' mean square displacement. Of the mean square motion between Y and its nearest neighbours (C), nearly all is across the bonds. There were 2 runs, in which the phonons' mesh, the k-points and the Fermi surface's mesh stood for supercells of the following widths. At 15, 29 and 87 Å, some phonons came out imaginary between the calculated wavevectors. At 17, 34 and 101 Å, a calculated phonon was imaginary, at 5.3i meV.", "The remaining notes are on the crystal's structure and ground state.", "The crystal lies 8 meV per atom above another structure of this formula, one built by analogy with a form of Y₃CdC, in space group Imma.", "The ground state's bands, in r²SCAN, touch or overlap only slightly, and that functional can close a real gap."]}, "run_times": {"this_property": ["r²SCAN single point, 2 runs (5 atoms): 5 s (5×5×5 k-mesh) and 8 s (686 k-points) on 4 vCPUs (AMD EPYC).", "r²SCAN relaxation (5 atoms, 500 k-points, 2 steps): 7 s on 4 vCPUs (AMD EPYC).", "r²SCAN DFPT electron–phonon coupling with its ground state, Boltzmann resistivity and Eliashberg equations, completed despite an imaginary phonon (5 atoms, 6×6×6 k-mesh, 3×3×3 q-mesh, 18×18×18 fine k- and q-mesh): 11 min on 16 vCPUs (AMD EPYC).", "r²SCAN DFPT electron–phonon coupling with its ground state, Boltzmann resistivity and Eliashberg equations, stopped early after an imaginary phonon (5 atoms, 256 k-points, 32-point q-mesh): 74 s on 16 vCPUs (AMD EPYC).", "Together these used 3.2 vCPU-hours."]}}